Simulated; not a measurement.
{"property": "capture of carriers at a defect's level", "host": "α-Al₂O₃", "formula": "Al2O3", "space_group": "R-3c", "defect": "La on a site of Al", "symbol": "La_Al", "level": "(+1/0)", "series": ["Capture at the levels of La_Al in α-Al₂O₃", "Capture at the (+1/0) level of La_Al in α-Al₂O₃, alone and with a neighbouring defect", "Capture at the (+1/0) level of defects on a site of Al in α-Al₂O₃", "Capture at the (+1/0) level of La on a cation's site, in several hosts"], "method": "Every value is calculated by DFT, and not measured, in our plane-wave PAW DFT code. Each is under its method's name: the screened hybrid HSE06; DD-r²SCAN, which is r²SCAN with a share of 1/ε∞ = 0.322 of unscreened exact exchange; the middle-range hybrid HISS; or plain r²SCAN, whose gap is too narrow. The cell has 190 sites, on r²SCAN's lattice, with one mean-value k-point and smooth cutoffs centred on 510 eV (HSE06 and HISS) and 540 eV (DD-r²SCAN and r²SCAN). Each charge's start came from a search of many sites, shapes and spins in r²SCAN and HSE06, on an earlier build. HSE06 relaxed those starts. To find two states that a downhill path joins, one charge's structure is then given the other charge and relaxed. Each method relaxed both states at those spins, and followed each along the line through the minima, with closed shells kept unpolarised. Lower electronic states were searched for at both minima's structures, and not at the other points. The points take a looser SCF tolerance than the default, which moved a test's energy by under 0.2 meV. Where the carrier leaves its orbital on the defect, the difference of the two curves is extended as a straight line. Levels have Kumagai and Oba's correction (Phys. Rev. B 89, 195205), and count from that method's own band edges. The ions beyond the cell are added, as a second vibration that a point charge displaces, to the relaxation energies, Huang–Rhys factors, light, barriers and cross-sections. Cross-sections follow Alkauskas, Yan and Van de Walle (Phys. Rev. B 90, 075202), on each method's anharmonic curves. All take HSE06's electron–phonon coupling with the bands within 26 meV of the edge, uncorrected for the cell's charge, and a point charge's Sommerfeld factor at HSE06's harmonic mean mass. That analysis is by our own code. There is no spin–orbit coupling, dispersion term, vibrational entropy or narrowing of the gap by vibrations.", "lab_check": {"result": "This kind missed most of the marks that were set before it was compared with measurements. Only its levels passed. The figures are HSE06's, mostly for Si, Ge and GaN, and no gate oxide or silicon nitride was checked.", "levels": "Passed in HSE06 and DD-r²SCAN, and missed in the other two. 55 of 57 were found, and missed by 0.13 eV on average (10% of the gap), and by up to 0.67. DD-r²SCAN's missed by 0.13, HISS's by 0.18 and r²SCAN's by 0.28. Differences within a host missed by 0.14 eV, which is 90% of their mean size, though those over 0.2 eV had the right sign in 93% of pairs. The only three in oxides (Ga₂O₃ and ZnO) were all about 0.4 eV too shallow (34 to 71% of their depth). HSE06's gaps of GaN and AlN are 8% too narrow, and the other hybrids' 5 to 16% too wide. Oxides' gaps may be further off.", "relaxation_energies": "Missed. 20 were too large by 0.17 eV on average (53% of the measured mean), as an offset and not a factor, and the other hybrids' were larger still. In GaN about 0.07 eV of that comes from how the measured ones are defined. Changes within a host were good to 28%, and those over 0.1 eV had the right sign in 96% of pairs. Ten phonon energies were 37% too low, largely as they leave out the ions beyond the cell.", "light": "Missed. All 16 energies were too low, by 0.45 eV on average (17%; DD-r²SCAN's missed by 12% and HISS's by 11%) and by up to 1.3 in ZnO, though changes over 0.2 eV within a host all had the right sign. Ten widths in GaN were within 11% on average, but their order was unreliable.", "cross_sections": "Missed badly. 30 of 44 got a value. The 16 that release under three times their relaxation energy were off by a median factor of 10, and by up to 10⁵. The other 14 were off by a median factor of about 6,000, and by up to 10¹⁰ or more, nearly all too low, as were all 7 at attractive centres.", "barriers": "Missed. The cross-sections' own had a value for only 11, which missed by 0.02 eV on average, or as much as their size. Of the 16 classical barriers on the curves, 8 were under 0.1 eV, and the rest were 0.12 to 2.3 eV. So a high barrier or a small cross-section here doesn't show that the real capture is slow."}, "known_error": "A random sample, of 69 levels of 25 defects, was repeated in HSE06 in a cell about twice as large, at one k-point. In gaps over 2 eV the levels moved by 0.3% of the gap on average, the relaxation energies by 1.5% of their mean and the barriers by 5% of theirs. In narrower gaps those were 1.3%, 7% and 27%, the last mostly in a few cases. Cross-sections typically moved under twofold, but at worst by over 10⁵ (in Ge). By the later, fuller set of those repeats, about one in nine distances between the minima, and one in seven Huang–Rhys factors, moved by 10% or more. Searching 26 crossings in all coordinates changed their barriers by about 20% of their mean, and lowered 5 by over 0.1 eV. In a small cell, VASP's HSE06 repeated 172 sums of the two relaxation energies to 0.3% of their mean in the wider gaps, and to 0.5% in the narrower. In one more it ended in another electronic state, and was 55% higher. A barrier that rests on an extended curve is rough. Searching 61 defects again, with three times the random moves, found a lower state at 7 of their 183 stable charges (4%).", "definitions": "Q is the mass-weighted distance along the straight line from the higher charge's minimum (x = 0) to the lower's (x = 1). A charge's relaxation energy is its energy at the other's structure above its own minimum. Its phonon energy is from the cell's curvature along Q about that minimum, and its Huang–Rhys factor counts the phonons in its relaxation. A barrier on the curves is the least classical energy at which the two states meet, with the carrier at its band's edge. Tunnelling or a crossing off the line can make a real activation energy far lower, and a repulsive centre's field adds to it. Marcus's is (released − λ)²/4λ, for the mean relaxation energy λ, where the two are within twofold. A capture is inverted if it releases more than the final charge's relaxation energy. Light's energies are vertical ones, between the level and that band's edge. They're given where they lie in the gap and both charges keep the carrier on the defect, and don't show that it glows. A width is at half height, for a Gaussian. It takes one vibration along the line for all those in the cell, and so is narrower than they would give wherever soft and stiff ones both take part. A cross-section is for direct capture by many phonons alone, into one final structure, and is the coefficient over √(3kT/m), with the density-of-states mass. It leaves out capture through excited or hydrogen-like states, other vibrations, Auger capture and light, so a real one can be far larger. The carrier is taken to be in its band, though many oxides trap holes by themselves. A host's atom between the sites, with an empty site beside it, has sometimes just swung aside by about 1 Å, with its bonds whole. A small v is a vacancy.", "notes_with_values_in_HSE06_unless_they_name_another_method": ["Some of these results are doubtful; see the notes after them."], "band_gap_eV": {"HSE06": 8.11, "DD-r²SCAN": 10.15, "HISS": 9.45, "r²SCAN": 7.15}, "level_above_valence_band_eV": {"HSE06": 0.79, "DD-r²SCAN": 1.74, "HISS": 1.21, "r²SCAN": 0.3}, "distance_between_the_minima_u½Å": {"HSE06": 1.93, "DD-r²SCAN": 2.26, "HISS": 2.19, "r²SCAN": 1.14}, "longest_move_of_an_atom_Å": {"HSE06": 0.17, "DD-r²SCAN": 0.21, "HISS": 0.21, "r²SCAN": 0.07}, "part_of_each_relaxation_energy_from_ions_beyond_the_cell_eV": 0.39, "states": [{"charge": 1, "net_spin_μB": 1, "structure_in_HSE06": "One La lies 0.54 Å from a 6-fold site of Al, with 10 O at 2.14 to 3.05 Å.", "relaxation_is_a_rough_one_from_an_extended_curve_in": "r²SCAN", "relaxation_energy_eV": {"HSE06": 0.91, "DD-r²SCAN": 1.31, "HISS": 1.27, "r²SCAN": 0.6}, "phonon_energy_meV": {"HSE06": 44, "DD-r²SCAN": 46, "HISS": 46, "r²SCAN": 39}, "Huang_Rhys_factor": {"HSE06": 16.0, "DD-r²SCAN": 24.0, "HISS": 23.0, "r²SCAN": 9.0}}, {"charge": 0, "net_spin_μB": 0, "structure_in_HSE06": "One La lies 0.55 Å from a 6-fold site of Al, with 9 O at 2.14 to 2.85 Å.", "relaxation_energy_eV": {"HSE06": 1.65, "DD-r²SCAN": 1.94, "HISS": 1.94, "r²SCAN": 0.72}, "phonon_energy_meV": {"HSE06": 55, "DD-r²SCAN": 54, "HISS": 55, "r²SCAN": 46}, "Huang_Rhys_factor": {"HSE06": 27.0, "DD-r²SCAN": 32.0, "HISS": 32.0, "r²SCAN": 11.0}}], "electron_capture": {"reaction": "La_Al(+1) + e⁻ → La_Al(0)", "centre": "attractive", "energy_released_eV": {"HSE06": 7.33, "DD-r²SCAN": 8.4, "HISS": 8.24, "r²SCAN": 6.85}, "barrier_on_the_curves_eV": {"HSE06": "over 2.5", "DD-r²SCAN": "over 2.5", "HISS": "over 2.5", "r²SCAN": "over 2.5"}, "Marcus's_barrier_eV": {"HSE06": "over 2.5", "DD-r²SCAN": "over 2.5", "HISS": "over 2.5", "r²SCAN": "over 2.5"}, "emitted_light_eV": {"HSE06": 5.67, "DD-r²SCAN": 6.46, "HISS": 6.3, "r²SCAN": 6.14}, "its_width_at_0_K_eV": {"HSE06": 0.82, "DD-r²SCAN": 0.81, "HISS": 0.83, "r²SCAN": 0.58}, "absorbed_light_that_frees_the_carrier_eV": {"DD-r²SCAN": 9.72}, "doubts_on_the_cross_section": "In HSE06 the capture releases over three times its relaxation energy, where one vibration gives far too little, and other routes usually take over. An attractive centre often captures much faster through its hydrogen-like states.", "direct_multiphonon_cross_section_at_300_K_cm²": {"HSE06": "under 1e-24", "DD-r²SCAN": "under 1e-24", "HISS": "under 1e-24", "r²SCAN": "under 1e-24"}, "in_HSE06": {"coupling_eV_per_u½Å": 0.021, "coupling_taken_at": "La_Al(+1)", "Sommerfeld_factor_at_300_K": 10.0}}, "hole_capture": {"reaction": "La_Al(0) + h⁺ → La_Al(+1)", "centre": "neutral", "energy_released_eV": {"HSE06": 0.79, "DD-r²SCAN": 1.74, "HISS": 1.21, "r²SCAN": 0.3}, "barrier_rests_on_an_extended_curve_in": "HSE06, DD-r²SCAN, HISS and r²SCAN", "barrier_on_the_curves_eV": {"HSE06": 0.02, "DD-r²SCAN": 0.02, "HISS": 0.01, "r²SCAN": 0.04}, "Marcus's_barrier_eV": {"HSE06": 0.05, "DD-r²SCAN": 0.0, "HISS": 0.02, "r²SCAN": 0.05}, "emitted_light_eV": {"DD-r²SCAN": 0.43}, "absorbed_light_that_frees_the_carrier_eV": {"HSE06": 2.44, "DD-r²SCAN": 3.69, "HISS": 3.15, "r²SCAN": 1.01}, "doubts_on_the_cross_section": "A value over 2.0e-14 cm² passes what s-wave scattering allows at 300 K, so it only shows that the capture is very fast.", "direct_multiphonon_cross_section_at_300_K_cm²": {"HSE06": 3.3e-14, "DD-r²SCAN": 3.5e-14, "HISS": 4.2e-14, "r²SCAN": 6.7e-15}, "its_range_among_the_hybrids_in_decades": 0.1, "in_HSE06": {"coupling_eV_per_u½Å": 0.065, "coupling_taken_at": "La_Al(+1)", "Sommerfeld_factor_at_300_K": 1.0, "coefficient_at_300_K_cm³_per_s": 2.6e-07, "cross_section_cm²": {"150 K": 4.9e-14, "450 K": 2.5e-14}, "its_activation_energy_near_300_K_eV": -0.02}}, "agreement_between_methods": {"the_level_lies": {"in the gap's lower half": "HSE06, DD-r²SCAN, HISS and r²SCAN"}, "the_lower_barrier_on_the_curves_is": {"the hole's": "HSE06, DD-r²SCAN, HISS and r²SCAN"}, "the_electron's_capture_is": {"inverted": "HSE06, DD-r²SCAN, HISS and r²SCAN"}, "the_hole's_capture_is": {"not inverted": "HSE06, HISS and r²SCAN", "inverted": "DD-r²SCAN"}, "range_of_λ_among_the_hybrids_as_percent_of_its_mean": 23}, "atoms_in_HSE06": {"orbital_that_takes_the_carrier": "By Löwdin's projections at x = 0.5 and one k-point, which can make like atoms differ, it has 34% on O3 (mostly p), 32% on O8 (mostly p) and 7% on La1 (mostly p), and 7% on the half of the atoms that is furthest from the defect.", "bonds_and_near_distances_that_change_most_Å_from_+1_to_0": ["O8–Al2 2.216 → 1.995", "O3–O8 2.08 → 2.29", "O8–Al4 1.934 → 1.799", "Al2–O6 1.813 → 1.917", "Al1–O3 1.893 → 1.803", "Al3–O9 1.892 → 1.980", "O7–La1 3.187 → 3.100"], "columns": "atom | place at x = 0, in Å from the defect's middle | move to x = 1, in Å | moments at x = 0 and 1, in μB | Bader charges likewise", "nearest_atoms": ["La1 | 0.00 0.00 0.00 | -0.08 0.00 0.01 | 0.04 0.00 | 2.12 2.10", "O1 | -1.21 -1.73 0.33 | -0.02 -0.04 0.00 | 0.01 0.00 | -1.62 -1.63", "O2 | -1.03 1.85 0.32 | -0.02 0.04 0.01 | 0.01 0.00 | -1.62 -1.63", "O3 | 2.18 -0.20 0.36 | -0.14 0.10 -0.03 | 0.35 0.00 | -1.36 -1.63", "O4 | 0.74 -1.30 -1.94 | 0.00 0.00 0.00 | 0.00 0.00 | -1.67 -1.67", "O5 | -1.60 -0.04 -1.91 | -0.02 -0.01 -0.02 | 0.01 0.00 | -1.66 -1.67", "O6 | 0.61 -1.43 2.38 | 0.03 -0.01 -0.02 | 0.00 0.00 | -1.71 -1.71", "Al1 | 2.45 1.46 1.22 | -0.03 -0.02 -0.04 | 0.01 0.00 | 2.58 2.59", "O7 | -3.17 -0.11 0.30 | 0.01 0.00 0.00 | 0.00 0.00 | -1.72 -1.72", "Al2 | 2.31 -1.42 1.76 | 0.10 0.04 -0.14 | 0.01 0.00 | 2.58 2.58", "O8 | 3.87 -1.40 0.19 | 0.01 -0.07 0.09 | 0.47 0.00 | -1.30 -1.72", "Al3 | 4.74 0.07 -0.60 | -0.04 -0.08 0.06 | 0.01 0.00 | 2.59 2.59", "Al4 | 4.73 -2.80 1.20 | 0.00 0.01 -0.05 | 0.01 0.00 | 2.59 2.59", "O9 | 5.42 1.29 -1.87 | 0.01 -0.02 0.01 | 0.00 0.00 | -1.73 -1.72"]}, "curves_in_HSE06": {"columns": "x | Q in u½Å | the cell's energy in eV above its own minimum, of La_Al(+1) | of La_Al(0). Brackets mark a point that the curve leaves out, as one charge's electrons are changing their state there or before it, and a dash one that wasn't obtained.", "points": ["-1.62 | -3.13 | 2.605 | 8.108", "-1.20 | -2.33 | 1.406 | 5.818", "-0.80 | -1.55 | 0.611 | 3.956", "-0.42 | -0.82 | 0.165 | 2.504", "0.00 | 0.00 | 0.000 | 1.258", "0.25 | 0.48 | 0.050 | 0.717", "0.50 | 0.97 | 0.183 | 0.323", "0.75 | 1.45 | 0.354 | 0.082", "1.00 | 1.93 | (0.518) | 0.000", "1.33 | 2.57 | (0.682) | 0.147", "1.66 | 3.21 | – | 0.610", "1.99 | 3.84 | – | 1.412", "2.33 | 4.50 | – | 2.615"]}, "host_crystal": {"primitive_cell_Å": ["-4.7596 0.0000 0.0000", "2.3798 -4.1219 0.0000", "-2.3798 1.3740 4.3321"], "supercell_matrix": [[-2, -3, -1], [0, 2, -1], [3, 0, -1]], "nearest_image_Å": 12.7, "means_over_directions_in_r²SCAN": {"optical_permittivity": 3.1, "static_permittivity": 10.1, "mean_longitudinal_optical_phonon_meV": 108}, "masses_of_one_band_and_valley_in_HSE06": {"electron": {"density_of_states": 0.38, "harmonic_mean": 0.38}, "hole": {"density_of_states": 2.1, "harmonic_mean": 0.9}}}, "notes_on_the_results": {"notes_with_values_in_HSE06_unless_they_name_another_method": ["In HSE06, DD-r²SCAN and HISS the carrier changes its orbital on the defect between the minima. The curves keep to one orbital, so barriers beyond that change are less sure."]}, "run_times": ["HSE06 relaxation and search for lower electronic states in our DFT code, 3 runs (190 atoms): 17 to 36 s each on one H100.", "HSE06 in our DFT code: both charges' relaxations, the points of both curves, and the searches for lower electronic states (190 atoms): 156 s on one H100.", "HSE06 relaxation of the perfect supercell, and band edges in the primitive cell, in our DFT code (190 atoms): 22 s on one H200.", "HSE06 electron–phonon couplings with the band edges in our DFT code (190 atoms): 116 s on one H100.", "DD-r²SCAN in our DFT code: both charges' relaxations, the points of both curves, and the searches for lower electronic states (190 atoms): 296 s on one H100.", "DD-r²SCAN relaxation of the perfect supercell, and band edges in the primitive cell, in our DFT code (190 atoms): 14 s on one H200.", "HISS in our DFT code: both charges' relaxations, the points of both curves, and the searches for lower electronic states (190 atoms): 213 s on one H100.", "HISS relaxation of the perfect supercell, and band edges in the primitive cell, in our DFT code (190 atoms): 28 s on one H200.", "r²SCAN in our DFT code: both charges' relaxations, the points of both curves, and the searches for lower electronic states (190 atoms): 1,070 s on 32 vCPUs (AMD EPYC 9755).", "r²SCAN relaxation of the perfect supercell, and band edges in the primitive cell, in our DFT code (190 atoms): 12 s on 32 vCPUs (AMD EPYC)."]}